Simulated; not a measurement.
{"formula": "NaCe2Ag3S6", "space_group": "C2/m", "property": "orbital make-up of the electronic states", "method": {"name": "r²SCAN, with Löwdin's projections of the states", "program": "our DFT code", "known_error": "In our tests on 61 crystals, our DFT code and VASP agreed within 0.05 eV on a centre and 1 point on a share nine times in ten, but another choice of orbitals often changes a share by 10 to 60% of itself, and typically moves a centre by 0.1 eV, or by 0.3 for an early metal's d and 0.7 for a metal's p."}, "notes": ["Our DFT code projects the states on free atoms' orbitals, made orthogonal by Löwdin's method, and our own script averages over energy, so counts and shares are approximate.", "A shell's centre is the mean energy of the middle 80% of its filled states, over all its element's atoms, and its marks are the means around their 10% and 90% points. Its count includes its share of the bonds, so a formally empty shell has one too.", "Energies are from the valence-band top, and states are counted down to −12 eV, or −17 for Ce 5d and S 3p. A shell may have gaps between its marks, so its centre is a mean and needn't be a level. Weight in a distant band can pull a mark far out, and the centre too.", "The shares of the highest filled and the lowest empty state are means over any states that are degenerate with them. Those within 0.3 eV can differ, since a flatter band nearby can outweigh that state.", "The rest of the states lies in shells that aren't named, such as most elements' outer s, or in no orbital, as between the atoms. Most metals' empty p shells aren't projected on, so their neighbours' counts and shares take in part of that weight.", "The d shell of Ce is wide enough to take in part of the neighbours' states, so its weight in the filled states can be too high.", "These states are calculated without spin–orbit coupling, which would split Ce 4f.", "The remaining notes are on the crystal's structure and ground state.", "r²SCAN leaves the 4f electron of trivalent Ce at the Fermi level, which can make an insulator a metal. A partly filled 4f shell has several states in r²SCAN, and a calculation can end in one that is up to 0.1 eV per atom above the lowest.", "r²SCAN puts Cu's and Ag's filled d levels too high, so such a compound's gap is typically 0.6 to 1.1 eV too narrow, and can close."], "caution": "The crystal's structure or ground state is in some doubt; see the notes after the results.", "structure": {"cell": {"a": 16.037, "b": 4.146, "c": 7.96, "beta": 98.66}, "sites": [["Na", "2a", 0, 0, 0], ["Ag", "2c", 0, 0, 0.5], ["Ag", "4i", 0.3375, 0, 0.147], ["Ce", "4i", 0.342, 0, 0.6745], ["S", "4i", 0.1677, 0, 0.5591], ["S", "4i", 0.176, 0, 0.1054], ["S", "4i", 0.4941, 0, 0.2542]], "relaxed_in": "r²SCAN", "starting_structure": "a calculated one from the Alexandria database"}, "values": {"filled_shells": {"Ag 4d": {"electrons_per_atom": 9.8, "centre_eV": -3.07, "lower_mark_eV": -4.1, "upper_mark_eV": -1.3}, "Ce 5d": {"electrons_per_atom": 2.1, "centre_eV": null, "lower_mark_eV": null, "upper_mark_eV": -1.1}, "Ce 4f": {"electrons_per_atom": 1.1, "centre_eV": -1.03, "lower_mark_eV": -2.6, "upper_mark_eV": -0.2}, "S 3p": {"electrons_per_atom": 4.7, "centre_eV": -2.38, "lower_mark_eV": -4.2, "upper_mark_eV": -0.5}}, "shares_within_0.3_eV_of_the_valence_band_top_percent": {"S 3p": 58, "Ag 4d": 22, "Ce 4f": 12, "Ce 5d": 3, "the rest": 4}, "shares_within_0.3_eV_of_the_conduction_band_bottom_percent": {"Ce 4f": 96, "S 3p": 2, "Ce 5d": 1, "the rest": 1}, "shares_of_the_highest_filled_state_percent": {"S 3p": 55, "Ag 4d": 20, "Ce 4f": 20, "Ce 5d": 1, "the rest": 4}, "shares_of_the_lowest_empty_state_percent": {"Ce 4f": 99, "the rest": 1}}, "ground_state": {"method": "r²SCAN", "program": "our DFT code", "energy_above_hull_meV_per_atom": 48, "magnetic_order": "none"}, "notes_on_the_results": {"notes": ["Part of Ce 5d lies far down, among the s bands, which pull its lower mark down to −12.2 eV, and can pull its centre too, which comes out at −3.97 eV, so neither is given as a value.", "The remaining notes are on the crystal's structure and ground state.", "Its Ce comes out tetravalent, with no moment, which is doubtful in a compound without N, O, F or Cl: in our tests Ce was trivalent in all 30 such compounds that had a gap and a measured structure, though most of their formulas ask for that. So the real crystal, if it exists, may have moments on Ce, and then a narrower gap or none, whatever the method's usual error."]}, "run_times": {"this_property": ["Our DFT code, r²SCAN single point with density of states (12 atoms, 196 k-points, 1,372-point k-mesh for the density of states): 53 s on 16 vCPUs (Intel Xeon)."]}}